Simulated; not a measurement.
{"formula": "Li3SbO4", "space_group": "P2/c", "property": "point defect", "of": {"defect": "Tb on Li's site", "site": ["Li", "2e", 0, 0.0709, 0.25]}, "method": {"name": "HSE06 supercell at one k-point, with the atoms held where r²SCAN left them after a search in PBEsol, and corrected for its size, with the 4f electrons of Tb held in the core, as many as Tb³⁺ has", "program": "VASP 6.6.1, with our DFT code for the band gap and the permittivities, and pydefect 0.10.1 for the correction", "known_error": "This sort of defect wasn't checked systematically, but donors' levels deeper than 0.1 eV were 0.3 eV from measured ones on average, and anion vacancies' 0.5 eV; any level at which the 4f shell of Tb gains or loses an electron is missing, and so is any charge that needs one."}, "notes": ["VASP then ran HSE06 on three of the defect's structures and on the perfect cell, with the atoms held. Those are the states that were stable in r²SCAN or might become so, and the hybrid hasn't tested any other charge. The valence-band top is the perfect cell's highest level, moved by r²SCAN's step from its k-point to the true top, and the gap of 5.1 eV is HSE06's by our DFT code. These values leave out spin–orbit coupling, which hardly changes the ground state's gap.", "Only the nearest neighbours are listed, so longer bonds may be left out.", "The remaining notes are on the crystal's structure and ground state.", "The gap in r²SCAN is typically 20 to 30% too narrow, by our tests."], "caution": "Some of these results are doubtful; see the notes after them.", "structure": {"cell": {"a": 5.113, "b": 6.079, "c": 5.113, "beta": 108.54}, "sites": [["Li", "2e", 0, 0.0709, 0.25], ["Li", "2e", 0, 0.6469, 0.25], ["Li", "2f", 0.5, 0.8891, 0.25], ["Sb", "2f", 0.5, 0.3555, 0.25], ["O", "4g", 0.255, 0.1386, 0.0227], ["O", "4g", 0.2762, 0.3977, 0.5061]], "relaxed_in": "r²SCAN", "starting_structure": "a measured one from the Crystallography Open Database"}, "values": {"host_band_gap_eV": 5.15, "stable_charges": null, "transition_levels": [{"charges": "+2/0", "above_valence_band_eV": null, "below_conduction_band_eV": null}]}, "ground_state": {"method": "r²SCAN", "program": "our DFT code", "energy_above_hull_meV_per_atom": 0, "magnetic_order": "none"}, "notes_on_the_results": {"notes": ["Charges from +2 to 0 were calculated, in a supercell of 96 atoms whose images lie 9.9 Å apart. There, at one mean-value k-point, away from Γ, VASP relaxed 13 defect structures with PBEsol, and then, with r²SCAN, the best at each charge that the defect held. A relaxation stops, often at its first step in the second functional, once it is predicted to gain under 4 meV more in the first or 8 meV in the second, and that gain is counted. One that runs out of steps may have up to 50 meV left. The size correction (after Kumagai and Oba) uses a static permittivity of 11.6 to 14.1 by axis. Of three sites it is on the one that is lowest at a charge of +2, by 0.80 and 1.10 eV in PBEsol. Its other charges were started only there, and on another site its levels may differ.", "As the Fermi level rises through the gap, the defect's charge seems to go from +2 to 0. (+2/0) isn't settled: at a charge of +1, the study in r²SCAN, with self-interaction taken out, traps its electron, and the hybrid binds it less than that study does, and by under 0.6 eV if at all, on a structure from that study. Whatever that state's energy, the charges +2 and 0 cross 4.38 eV above the valence-band top and 0.76 eV below the conduction-band bottom. The charge of 0 may not be stable at all, since the state at a charge of +1 may lie lower. No negative state was found to be stable in the gap.", "Counting from the valence-band top, the study from r²SCAN's energies, in the same gap, has (+2/+1) at 3.96 eV; (+1/0) unsettled at 4.70 eV. That study's energy at a charge of +1 isn't plain r²SCAN's, whose self-interaction tends to spread a carrier. The trapped electron's energy is taken from its orbital, as calculated in the same structure without that carrier. Not all of that study's levels are settled.", "At a charge of +2, it has 6 O at 2.15 to 2.38 Å, where Li had 6 O at 2.03 to 2.55 Å. At a charge of 0, it has 6 O at 2.17 to 2.35 Å, where Li had 5 O at 2.03 to 2.55 Å, and lies 0.3 Å off the site.", "With self-interaction taken out, the study in r²SCAN traps an electron 1.19 eV from the conduction-band bottom, at a charge of +1. Methods can differ by half an eV or more on such a carrier, even on one structure.", "The 4f electrons of Tb are held in the core, so any band edge, level or trapping that they would bring is left out. No run was made at a negative charge, since the search stops where PBEsol shows no level of the defect's own for more electrons, so such a state isn't ruled out.", "These further numbers aren't settled. A state at a charge of +1 isn't counted, since a carrier is bound less than in r²SCAN with its self-interaction taken out. If it is counted, then by HSE06's own states, at +2, +1 and 0, the metastable (+2/+1) lies 0.40 eV below the conduction-band bottom.", "HSE06 often makes so wide a gap too narrow, by a few tenths of an eV or, in the widest, by over 2 eV, so levels may lie further from one edge or both than is given, and one just inside the true gap may be missed."]}, "run_times": {"this_property": ["Our DFT code, r²SCAN single point (16 atoms, 60 k-points): 8 s on 4 vCPUs (Intel Xeon 6975P-C).", "Our DFT code, HSE06 single point with band energies (16 atoms, 45 k-points, bands at 2 k-points): 59 s on 16 vCPUs (Intel Xeon).", "Our DFT code, r²SCAN single point with band energies (16 atoms, 126 k-points, bands at 4 k-points): 13 s on 4 vCPUs (Intel Xeon 6975P-C).", "Our DFT code, r²SCAN DFPT Γ-point phonons, permittivity and Born charges with their ground state (16 atoms, 60 k-points, further k-points of its own for the field's response): 26 s on 16 vCPUs (AMD EPYC).", "pydefect, finite-size charge corrections, 16 runs: 2 to 5 s each on 4 vCPUs (AMD EPYC), summing to 42 s.", "Its runs, timed or not, include those on the perfect crystal, and the semilocal search for the defect's structures."]}}